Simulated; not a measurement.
{"formula": "Tc5Si3", "space_group": "I4/mcm", "property": "Bader charges", "method": {"name": "r²SCAN, with Bader's analysis of the density", "program": "our DFT code", "known_error": "In our tests on over 100 crystals, our DFT code's and VASP's mean charges of an element differed by 0.01 e in the median, and by about 0.3 e at most, in perchlorates, where our DFT code's match a calculation with all the electrons."}, "notes": ["Sites are numbered by element in the order of the structure's list, and are given only where an element's atoms differ by 0.05 e or more.", "A Bader charge is not an oxidation state: in a salt it's usually smaller, and in an alloy it also counts how the atoms share the space.", "Our own script averages the atoms' charges, and gives any maximum of the density on a bond between two like atoms of a non-metal or metalloid to those atoms.", "Electrons between the atoms, as in an electride, count as an atom's unless the density has a maximum there."], "values": {"mean_charges_e": {"Tc": -0.11, "Si": 0.18}, "charges_of_unlike_sites_e": {"Tc1": -0.04, "Tc2": -0.12, "Si1": 0.14, "Si2": 0.2}, "mean_basin_volumes_Å3": {"Tc": 14.6, "Si": 11.1}}, "structure": {"cell": {"a": 9.396, "c": 4.813}, "sites": [["Tc", "4b", 0, 0.5, 0.25], ["Tc", "16k", 0.0751, 0.2222, 0], ["Si", "4a", 0, 0, 0.25], ["Si", "8h", 0.1701, 0.6701, 0]], "relaxed_in": "r²SCAN", "starting_structure": "a calculated one from the Open Quantum Materials Database"}, "ground_state": {"method": "r²SCAN", "program": "our DFT code", "energy_above_hull_meV_per_atom": 24, "magnetic_order": "none"}, "run_times": {"this_property": ["Our DFT code, r²SCAN single point with Bader charges (16 atoms, 500 k-points): 49 s on 4 vCPUs (AMD EPYC)."]}}